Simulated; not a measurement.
{"formula": "CePdHg", "space_group": "P-62m", "property": "magnetic moments under pressure", "method": {"name": "r²SCAN, from cells of slightly less and more volume with the shape and atoms relaxed, at 0 K", "program": "dft", "known_error": "In our tests of r²SCAN on three strongly magnetic metals, the net moment's fall with pressure was within 12% of the measured one in two of them, but three times too small in YFe₂, and in 29 crystals whose d ln m/d ln V was 1 or more, another meta-GGA found no magnetic order in half, and typically differed by a factor of two in the rest."}, "notes": ["The values leave out spin–orbit coupling.", "The remaining notes are on the crystal's structure and ground state.", "r²SCAN leaves the 4f electron of trivalent Ce at the Fermi level, which can make an insulator a metal. A partly filled 4f shell has several states in r²SCAN, and a calculation can end in one that is up to 0.1 eV per atom above the lowest.", "r²SCAN can give a metal moments that are too large, or that the real one lacks, and can choose the wrong order."], "caution": "Some of these results are doubtful; see the notes after them.", "values": {"log_moment_slope_with_log_volume": 0.75, "hydrostatic_bulk_modulus_GPa": 81.6}, "structure": {"cell": {"a": 7.768, "c": 3.973}, "sites": [["Ce", "3f", 0.3995, 0, 0], ["Pd", "1a", 0, 0, 0], ["Pd", "2d", "1/3", "2/3", 0.5], ["Hg", "3g", 0.7386, 0, 0.5]], "relaxed_in": "r²SCAN", "starting_structure": "a calculated one from the Materials Project"}, "ground_state": {"method": "r²SCAN", "program": "dft", "energy_above_hull_meV_per_atom": 0, "magnetic_order": "antiferromagnetic", "kind_of_order_is_decided_in_this_method": false}, "notes_on_the_results": {"notes": ["With 2% less and more volume (steps of 0.02 in ln V), and the shape and atoms relaxed, in the same magnetic order, the pressure changes by +1.71 and −1.55 GPa, which is a bulk modulus of 81.6 GPa. Each 1% of volume changes a by 0.27% and c by 0.45%.", "The integral of the spin density's size, which is 0.36 μB per atom, changes by −1.53% when squeezed and by +1.45% when stretched, so d ln m/d ln V is 0.75.", "Its elastic constants didn't settle whether the structure is mechanically stable, and these results are for it with its symmetry kept.", "The remaining notes are on the crystal's structure and ground state.", "The magnetic order is undecided, since the states that were compared may fill their orbitals differently."]}, "run_times": {"this_property": ["r²SCAN relaxation in a fixed cell, 8 runs (18 atoms, 7×7×7 k-mesh, spin-polarised): from 4.5 min to 15 min (both of those: 3 steps) on 16 vCPUs (AMD EPYC), summing to 64 min.", "r²SCAN relaxation in a fixed cell (18 atoms, 7×7×7 k-mesh, spin-polarised, 1 step): 4.3 min on 32 vCPUs (AMD EPYC).", "Together these used 19 vCPU-hours."]}}